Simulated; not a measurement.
{"formula": "Ag6ZnSb", "space_group": "P4/mmm", "property": "Bader charges", "method": {"name": "r²SCAN, with Bader's analysis of the density", "program": "our DFT code", "known_error": "In our tests on over 100 crystals, our DFT code's and VASP's mean charges of an element differed by 0.01 e in the median, and by about 0.3 e at most, in perchlorates, where our DFT code's match a calculation with all the electrons."}, "notes": ["A Bader charge is not an oxidation state: in a salt it's usually smaller, and in an alloy it also counts how the atoms share the space.", "Our own script averages the atoms' charges, and gives any maximum of the density on a bond between two like atoms of a non-metal or metalloid to those atoms.", "Electrons between the atoms, as in an electride, count as an atom's unless the density has a maximum there.", "The values leave out spin–orbit coupling."], "values": {"mean_charges_e": {"Ag": -0.05, "Zn": 0.32, "Sb": 0.01}, "mean_basin_volumes_Å3": {"Ag": 17.8, "Zn": 14.5, "Sb": 22.2}}, "structure": {"cell": {"a": 5.859, "c": 4.184}, "sites": [["Ag", "2e", 0, 0.5, 0.5], ["Ag", "4j", 0.2397, 0.2397, 0], ["Zn", "1b", 0, 0, 0.5], ["Sb", "1d", 0.5, 0.5, 0.5]], "relaxed_in": "r²SCAN", "starting_structure": "a calculated one from the Alexandria database"}, "ground_state": {"method": "r²SCAN", "program": "our DFT code", "energy_above_hull_meV_per_atom": 70, "magnetic_order": "none"}, "run_times": {"this_property": ["Our DFT code, r²SCAN single point with Bader charges (8 atoms, 588 k-points): 42 s on 4 vCPUs (Intel Xeon)."]}}